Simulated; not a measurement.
{"formula": "CrAsSe3", "space_group": "Pnma", "property": "relaxed structure and formation energy", "method": {"name": "r²SCAN+rVV10", "program": "dft", "known_error": "On crystals of molecules or chains in our tests, it missed measured formation enthalpies by 0.07 eV per atom and volumes by 3% on average. Its competing phases and elements may have used any of our builds. Put on one zero, their energies agreed within 0.13 meV per atom in nine of ten, but about one magnetic run in fifty ended in another state."}, "notes": ["The hull is built from a list of measured and predicted phases of these elements, in the same method. Most of those were relaxed by a learned potential and then loosely by DFT, which in a few left the potential's cell as it was.", "In our tests the cohesive energies of 22 transition metals missed by 0.4 eV per atom on average, and a compound carries its elements' errors in proportion.", "A label such as Se1 counts that element's sites, in the structure's order.", "The formation energy is relative to antiferromagnetic bcc Cr, grey As and trigonal Se.", "Our list of phases has no other structure of this formula, so none was compared.", "Without a U, the gap in r²SCAN+rVV10 of a compound with moments on an open d shell can be several times too narrow.", "r²SCAN+rVV10 can choose the wrong magnetic order, or give one to a crystal that really has none."], "values": {"formation_energy_eV_per_atom": -0.492, "energy_above_hull_meV_per_atom": 0, "cohesive_energy_eV_per_atom": 3.47, "band_gap_eV": 0.58, "gap_is_direct": true, "least_direct_gap_eV": 0.58, "density_g_per_cm3": 5.37, "volume_Å3_per_atom": 22.51, "magnetic_order": "ferromagnetic", "kind_of_order_is_decided_in_this_method": true, "net_moment_μB_per_formula_unit": 3.0, "dimensions_of_bonding": 1, "is_polar": false, "nearest_neighbours_Å": {"As–Se": 2.46, "Cr–Se": 2.49}, "neighbours": {"Cr": "6 Se at 2.49 to 2.59 Å [CrSe₆ octahedron, angles 87 to 97°]", "As": "3 Se (1 at 2.46 and 2 at 2.50 Å) [AsSe₃ trigonal pyramid]", "Se1": "3 Cr (1 at 2.49 and 2 at 2.50 Å)", "Se2": "1 As at 2.46 Å and 2 Cr at 2.59 Å", "Se3": "2 As at 2.50 Å and 1 Cr at 2.54 Å"}, "shortest_distances_of_other_pairs_Å": {"Cr–Cr": 3.59}, "lowest_mixture_of_other_formulas": [{"formula": "As2Se3", "space_group": "P2_1/c", "share_of_atoms": 0.5, "formation_energy_eV_per_atom": -0.137, "structure_is_from": "the Materials Project"}, {"formula": "Cr2Se3", "space_group": "R-3", "share_of_atoms": 0.5, "formation_energy_eV_per_atom": -0.834, "structure_is_from": "the Materials Project"}], "energy_above_that_mixture_meV_per_atom": -6}, "structure": {"cell": {"a": 9.336, "b": 3.676, "c": 13.117}, "sites": [["Cr", "4c", 0.1547, 0.25, 0.0419], ["As", "4c", 0.0491, 0.25, 0.6464], ["Se", "4c", -0.0019, 0.25, 0.8883], ["Se", "4c", 0.1705, 0.25, 0.4797], ["Se", "4c", 0.293, 0.25, 0.2089]], "relaxed_in": "r²SCAN+rVV10", "before_relaxation": {"source": "a calculated one from the Alexandria database", "space_group": "Pnma", "cell": {"a": 8.585, "b": 3.58, "c": 14.707}, "sites": [["Cr", "4c", 0.113, 0.25, 0.0365], ["As", "4c", 0.0441, 0.25, 0.6372], ["Se", "4c", 0.0282, 0.25, 0.883], ["Se", "4c", 0.1879, 0.25, 0.4918], ["Se", "4c", 0.2708, 0.25, 0.1852]]}}, "notes_on_the_results": {"notes": ["DFT reaches this structure both by itself and after a learned potential has taken the relaxation's first steps. No distortion of lower symmetry was looked for, except any that an order of spins or orbitals brings, so the crystal may be unstable against one.", "Through its 6 Se, Cr shares edges with 4 Cr and 2 As. Through its 3 Se, As shares edges with 2 Cr, and corners with 2 As (As–Se–As 95°).", "The strongest bonds, judged by their lengths, form chains, and the shortest contact between those is As–Se at 3.21 Å.", "The relaxed crystal is itself among the listed phases, one built by analogy with a form of CrSbSe₃.", "The band gap is direct, at Γ. Both edges of the gap belong to the majority spin."]}, "run_times": {"relaxation_and_ground_state": ["The learned potential PET-OMat, first guess at the structure, which DFT may not use (20 atoms): 10 s on 4 vCPUs (AMD EPYC).", "r²SCAN+rVV10 single point, 3 runs (20 atoms): from 18 s (48 k-points, light settings) to 33 s (20 k-points, spin-polarised) on 4 vCPUs (AMD EPYC), summing to 74 s.", "r²SCAN+rVV10 single point, 22 runs (spin-polarised): from 9 s (20 atoms, 48 k-points, light settings) to 58 s (80 atoms, 16 k-points, light settings) on 16 vCPUs, summing to 8.2 min.", "r²SCAN+rVV10 relaxation, 6 runs (spin-polarised): from 11 s (20 atoms, 20 k-points, 2 steps) to 74 s (40 atoms, 40 k-points, 4 steps) on 16 vCPUs (AMD EPYC), summing to 3.4 min.", "r²SCAN+rVV10 single point with band energies, 2 runs (20 atoms, 80 k-points, spin-polarised): 25 s (bands at 4 k-points) and 48 s (bands at 74 k-points) on 16 vCPUs.", "Together these used 3.5 vCPU-hours."]}}